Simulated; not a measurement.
{"formula": "MgHgS2", "space_group": "Pmc2_1", "property": "large polarons", "method": {"name": "r²SCAN, by Fröhlich's model and Feynman's solution of it, from the band masses, the Born charges and the vibrations at Γ", "program": "dft", "known_error": "In our tests on six simple semiconductors and halides, the electrons' coupling lay within 20% of the value that follows from measurements in five (listed by Devreese, arXiv:cond-mat/0004497) and was half of it in CuCl (whose measured phonon we took from memory), and holes, edges of d or f bands and compounds of Pb, Bi or Po weren't tested."}, "notes": ["Spin–orbit coupling is left out. Where an edge is made of the levels of Hg, other than s levels, it can change that carrier's mass severalfold, and the other values change with the mass.", "Masses are in electron masses, at the polar phonons' energy from each band edge, and α is the Fröhlich coupling. The model leaves out short-range forces, which can trap a carrier whatever its α.", "The remaining notes are on the crystal's structure and ground state.", "The gap in r²SCAN is typically 20 to 30% too narrow, by our tests."], "values": {"electron_frohlich_coupling": 0.977, "electron_polaron_binding_meV": 28, "electron_polaron_mass_m_e": 0.24, "hole_frohlich_coupling": 2.22, "hole_polaron_binding_meV": 66, "hole_polaron_mass_m_e": 1.7, "mean_longitudinal_polar_phonon_meV": 28}, "structure": {"cell": {"a": 4.113, "b": 7.057, "c": 6.689}, "sites": [["Mg", "2a", 0, 0.1691, 0], ["Hg", "2b", 0.5, 0.3271, 0.4958], ["S", "2a", 0, 0.1538, 0.6341], ["S", "2b", 0.5, 0.3259, 0.1121]], "relaxed_in": "r²SCAN", "starting_structure": "a calculated one from the Alexandria database"}, "ground_state": {"method": "r²SCAN", "program": "dft", "energy_above_hull_meV_per_atom": 35, "magnetic_order": "none"}, "notes_on_the_results": {"notes": ["ε∞ is 5.49 and ε₀ is 11.3, and 1/ε∞ − 1/ε₀, as a mean over directions, is 0.0937. The longitudinal polar modes that screen most lie between 8 and 48 meV. One mean stands for them only roughly.", "Electrons, at Γ: the conductivity mass is 0.20, and α uses ⟨√m⟩² = 0.20. Summed over the polar modes, α is 0.98, and with a mean phonon of 28 meV the length √(ħ/2mω) is 26.1 Å. The polaron is bound by 27.8 meV, and its mass is 0.24.", "Holes, at Γ: the conductivity mass is 0.90, and α uses ⟨√m⟩² = 1.1. Summed over the polar modes, α is 2.22, and with a mean phonon of 29 meV the length √(ħ/2mω) is 11.0 Å. The polaron is bound by 65.9 meV, and its mass is 1.7. With the band's anisotropy, the coupling adds to the polaron's mass, to first order, as α = 3.36 would in a round band. By direction and band, the masses run from about 0.22 to 2.9 or more, so one mass stands for them only roughly. The band is no ellipsoid, and by a rough estimate its warping could change the polaron's mass by a tenth to a fifth.", "Each band within 0.12 eV of an edge is calculated out to 0.4 Å⁻¹ from it, and interpolated smoothly between the calculated directions. The conductivity mass is from the carriers' mean squared speed in those bands, by Boltzmann's weights. Their kT is set to two fifths of the phonons' energy, so that a parabolic band's current would be carried at that energy.", "For the coupling and the range of masses, a band is taken as a parabola in each direction, which understates α and the polaron's mass where it flattens further out. Where it doesn't reach the phonons' energy, the parabola is fitted where it comes nearest to that, and is rough. In the coupling, a split-off band counts by its Boltzmann factor at 300 K, or is left out if it's over 0.04 eV away and flat in some direction. A polaron's mass is the conductivity mass times the factor that Feynman's whole solution gives for the ellipsoid that best fits its band."]}, "run_times": {"this_property": ["r²SCAN DFPT Γ-point phonons, permittivity and Born charges with their ground state (8 atoms, 90 k-points, further k-points of its own for the field's response): 52 s on 16 vCPUs (AMD EPYC).", "r²SCAN single point with band energies (8 atoms, 54 k-points, bands at 56 k-points): 16 s on 4 vCPUs (AMD EPYC).", "Together these used 15 vCPU-minutes."]}}